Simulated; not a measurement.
{"formula": "MgSe2O5", "space_group": "Pbcn", "property": "orbital make-up of the electronic states", "method": {"name": "r²SCAN, with Löwdin's projections of the states", "program": "our DFT code", "known_error": "In our tests on 61 crystals, our DFT code and VASP agreed within 0.05 eV on a centre and 1 point on a share nine times in ten, but another choice of orbitals often changes a share by 10 to 60% of itself, and typically moves a centre by 0.1 eV, or by 0.3 for an early metal's d and 0.7 for a metal's p."}, "notes": ["Our DFT code projects the states on free atoms' orbitals, made orthogonal by Löwdin's method, and our own script averages over energy, so counts and shares are approximate.", "A shell's centre is the mean energy of the middle 80% of its filled states, over all its element's atoms, and its marks are the means around their 10% and 90% points. Its count includes its share of the bonds, so a formally empty shell has one too.", "What a shell has below the lowest energy that is counted, as in the 2s bands of N, O and F, is left out, so its count can be short.", "Energies are from the valence-band top, and states are counted down to −12 eV. A shell may have gaps between its marks, so its centre is a mean and needn't be a level. Weight in a distant band can pull a mark far out, and the centre too.", "The shares of the highest filled and the lowest empty state are means over any states that are degenerate with them. Those within 0.3 eV can differ, since a flatter band nearby can outweigh that state.", "The rest of the states lies in shells that aren't named, such as most elements' outer s, or in no orbital, as between the atoms. Most metals' empty p shells aren't projected on, so their neighbours' counts and shares take in part of that weight.", "These states are calculated without spin–orbit coupling, which would split Se 4p.", "The remaining notes are on the crystal's structure and ground state.", "The gap in r²SCAN is typically 20 to 30% too narrow, by our tests."], "values": {"filled_shells": {"Se 4p": {"electrons_per_atom": 2.0, "centre_eV": -5.12, "lower_mark_eV": -7.0, "upper_mark_eV": -1.5}, "O 2p": {"electrons_per_atom": 4.9, "centre_eV": -3.03, "lower_mark_eV": -6.3, "upper_mark_eV": -1.1}}, "shares_within_0.3_eV_of_the_valence_band_top_percent": {"O 2p": 68, "Se 4p": 15, "the rest": 17}, "shares_within_0.3_eV_of_the_conduction_band_bottom_percent": {"Se 4p": 61, "O 2p": 23, "the rest": 16}, "shares_of_the_highest_filled_state_percent": {"O 2p": 66, "Se 4p": 14, "the rest": 19}, "shares_of_the_lowest_empty_state_percent": {"Se 4p": 62, "O 2p": 22, "the rest": 16}}, "structure": {"cell": {"a": 6.825, "b": 10.39, "c": 6.044}, "sites": [["Mg", "4c", 0, 0.0601, 0.25], ["Se", "8d", 0.1329, 0.3456, 0.0304], ["O", "4c", 0, 0.4315, 0.25], ["O", "8d", 0.1576, 0.0679, 0.5477], ["O", "8d", 0.1912, 0.2086, 0.1572]], "relaxed_in": "r²SCAN", "starting_structure": "a calculated one from the Materials Project"}, "ground_state": {"method": "r²SCAN", "program": "our DFT code", "energy_above_hull_meV_per_atom": 0, "magnetic_order": "none"}, "run_times": {"this_property": ["Our DFT code, r²SCAN single point with density of states (32 atoms, 48 k-points, 432-point k-mesh for the density of states): 43 s on 16 vCPUs (AMD EPYC)."]}}